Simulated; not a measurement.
{"formula": "KUCl4", "space_group": "C2/c", "property": "magnetic ground state among collinear orders", "method": {"name": "r²SCAN+U (U = 1 eV on uranium)", "program": "dft", "known_error": "On oxides and halides of Ce and uranium we have tested it on only two measured magnets, which are too few to give its error."}, "notes": ["The moments are spins alone, and a site's is that within a sphere whose radius is about 0.4 of its atom's shortest bond.", "The values with spin–orbit coupling rest on a further run, with no atom moved and the spins started along c. All the others leave it out. A small change in an actinide's spin doesn't show that the coupling matters little.", "The moments on uranium are the spins alone, without the orbital moment, which opposes the spin and is usually as large or larger. The real moments on uranium, and their order, may be quite different, or they may vanish.", "The ground state's two gaps alone don't show whether spin–orbit coupling has inverted the bands.", "In our tests on UO₂, CeO₂ and CeF₃, the gap in r²SCAN+U was about 1 to 3 eV too narrow (against the measured gaps in Chen and Kaltsoyannis, J. Phys. Chem. C 126, 11426, 2022; Lukens et al., Chemical Science, 2023; and Itoh et al., Journal of Luminescence, 2009)."], "caution": "Some of these results are doubtful; see the notes after them.", "structure": {"cell": {"a": 9.316, "b": 13.415, "c": 6.865, "beta": 123.1}, "sites": [["K", "4e", 0, 0.1399, 0.25], ["U", "4e", 0, 0.5049, 0.25], ["Cl", "8f", 0.0941, 0.3367, 0.5606], ["Cl", "8f", 0.2186, 0.054, 0.7852]], "relaxed_in": "r²SCAN+U (U = 1 eV on uranium)", "starting_structure": "a calculated one from the Alexandria database"}, "values": {"magnetic_order": "ferromagnetic", "kind_of_order_is_decided_in_this_method": false, "net_moment_μB_per_formula_unit": 3.0, "magnetisation_T": 0.19, "site_moments_μB": {"U": 2.63}, "with_spin_orbit": {"sizes_of_spin_moments_μB": {"U": 2.51}, "net_spin_moment_μB_per_formula_unit": 2.91}, "without_it_on_the_same_k_points": {"sizes_of_spin_moments_μB": {"U": 2.62}, "net_spin_moment_μB_per_formula_unit": 3.0}}, "ground_state": {"method": "r²SCAN+U", "program": "dft", "energy_above_hull_meV_per_atom": 93}, "notes_on_the_results": {"notes": ["By their coarse meshes of k-points, the list's energies can be several meV off.", "The crystal lies 93 meV per atom above another structure of this formula, one from our own calculations in space group Pnma.", "The magnetic order is undecided, since the lowest states are too close to rank with confidence. One of them has opposed spins and no net moment, and the values are for another.", "This is the lowest state found from ten collinear starts. The list's distances and energies, per U, are from rougher runs with fewer k-points, on the structure relaxed from parallel spins. With the full k-points, and relaxed only where that promised a gain, the best other state lies within 0.1 meV per U of it. The list leaves out further states, from +87 up.", "The electrons with a U may settle in several states, and this is the lowest that a search found in this cell."]}}